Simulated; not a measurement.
{"formula": "ScMg2Cu", "space_group": "Cmcm", "property": "optical response and colour of a metal", "method": {"name": "r²SCAN", "program": "dft", "known_error": "In our tests on 21 metals, its reflectance near 633 nm missed the measured one by 4 percentage points in the median, but by 19 to 28 in copper, TiN and AuAl₂, and in an earlier test by 38 in VN."}, "notes": ["The spectrum is that of independent particles, without local fields or spin–orbit coupling. The free electrons' damping isn't calculated, but taken as 0.1 eV. The transitions between bands are smeared by 0.1 eV, and their lifetimes, which would smooth peaks and dips, are left out.", "A reflectance is a flat surface's at normal incidence, and the colour is that of its mirror reflection in daylight. They and ε are means over polarisations. The film is free-standing and has that mean ε, and the sunlight is AM1.5G. The sphere is far smaller than the wavelength, and a value for a range is a mean over photon energy. The dip is the lowest clear local minimum from 390 to 750 nm, and its place is only rough.", "r²SCAN puts the filled d bands of Cu too high, so any transitions from them begin too low, in a true metal by some tenths of an eV.", "The lowest plasmon is taken as the first energy at which ε₁ rises through zero with an ε₂ under 2, or under 5 if that zero is sharp. The strongest peak of energy loss can lie far higher. Over 8 eV ε₁ often grazes zero, so the plasmon can be many eV wide, and another zero could have counted. Its energy hasn't been tested against measurement."], "caution": "The crystal's structure or ground state is in some doubt; see the notes after the results.", "structure": {"cell": {"a": 3.581, "b": 10.376, "c": 8.449}, "sites": [["Sc", "4c", 0, 0.062, 0.25], ["Mg", "8f", 0, 0.3588, 0.0517], ["Cu", "4c", 0, 0.757, 0.25]], "relaxed_in": "r²SCAN", "starting_structure": "a calculated one from the Alexandria database"}, "values": {"unscreened_plasma_energy_of_free_electrons_eV": 3.87, "least_unscreened_plasma_energy_over_polarisations_eV": 3.81, "polarisation_of_plasmon_and_onset": "none, as they are those of the mean ε", "lowest_plasmon_eV": 11.81, "interband_onset_eV": null, "reflectance_percent": {"450 nm": 56, "550 nm": 69, "633 nm": 71, "650 nm": 70}, "permittivity_at_633_nm": {"ε1": -13, "ε2": 16}, "dip_in_reflectance": {"wavelength_nm": 390, "reflectance_percent": 36}, "interband_ε2": {"0.5 eV": 76, "0.75 eV": 72, "1 eV": 44, "1.25 eV": 33, "1.5 eV": 26, "2 eV": 15, "3 eV": 5.8, "5 eV": 5.7}, "plasmonic_quality_−ε1/ε2_at_633_nm": 0.8, "colour_CIELAB": {"L*": 86, "a*": -1, "b*": 11, "C*": 11}, "sunlight_absorbed_by_an_opaque_piece_percent": 32, "daylight_through_a_10_nm_film_percent": 33, "width_of_hyperbolic_range_eV": 0.0, "absorption_of_a_small_sphere_in_water_um2_per_um3": {"400 to 700 nm": 28, "700 to 1350 nm": 4.1}, "mean_interband_ε2_from_800_to_2500_nm": 48}, "ground_state": {"method": "r²SCAN", "program": "dft", "energy_above_hull_meV_per_atom": 36, "magnetic_order": "none"}, "notes_on_the_results": {"notes": ["The free electrons' plasma energy is 3.87 eV (3.9 along a, 3.8 along b and 3.9 along c). The mean ε₁ first rises through zero at 3.22 eV, but with an ε₂ of 7.0 that is too damped to count as a plasmon. The lowest zero that is sharp, or has little loss, is the plasmon at 11.81 eV. By axis, the lowest plasmons are: none under 8 eV along a, 3.08 eV along b and none under 8 eV along c.", "Up to 8 eV, the mean ε₂ of the transitions between bands has a local peak of 10 at 4.4 eV. It is already over 1 at 0.3 eV, the lowest energy that is looked at, so no onset is given. A clear window, in which it stays under 1 just above the plasmon, is looked for only where the plasmon lies under 5 eV.", "At 633 nm, by axis, ε is −16 + 23i along a, −15 + 8.7i along b and −8.6 + 17i along c. Depending on the polarisation, it reflects 71% along a, 78% along b and 63% along c, a contrast of 15 points.", "Between 0.5 and 5 eV, a small sphere of it in water absorbs with its most prominent peak at 2.94 eV, where its cross-section for each volume is 54 μm² per μm³ and ε is −2.1 + 4.4i for the polarisation that absorbs most. By 5 eV that cross-section has risen further, to 85. The sphere's plasmon needs ε₁ near −3.5 and a small ε₂.", "From 3.08 eV to 3.54 eV, ε₁ is negative for one polarisation and positive for another, and that is the widest of several such stretches. But to count as hyperbolic it has to be larger in size than ε₂ in both, and no such range is 0.05 eV wide. Within that stretch it comes nearest at 3.15 eV, where ε is −1.8 + 6.4i along a, 1.2 + 4.6i along b and −0.91 + 8.5i along c.", "The remaining notes are on the crystal's structure and ground state.", "Another structure of this formula, one from Alexandria in space group I4/mmm, lies 19 meV per atom below the crystal."]}, "run_times": {"this_property": ["r²SCAN single point with independent-particle optics (8 atoms, 432 k-points, 216-point k-mesh for the optics, 108 bands, k·p interpolation between the k-points): 77 s on 4 vCPUs (Intel Xeon)."]}}